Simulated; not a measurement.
{"formula": "Tl2Ra2Cu2HgO8", "space_group": "I4mm", "property": "a calculation that gave no result", "of": {"calculation": "magnetocrystalline anisotropy", "settings": {"functional": "r2SCAN", "self-consistent": false}}, "method": {"name": "magnetocrystalline anisotropy, for the crystal as relaxed in r²SCAN+U (U = 3 eV on Cu)", "program": "dft"}, "notes": ["The remaining notes are on the crystal's structure and ground state.", "One compound that might be among its lowest competing phases, Ra₈Cu₄Hg₄O₁₇ (structure by analogy, space group C2/m, with 33 atoms in its primitive cell), went uncalculated, so the energy above the hull may be too low.", "Nearly all the compounds of Ra from which the hull is built are copies of like elements' compounds, so a missing competing phase is likelier than usual.", "In our tests on ten oxides and oxychlorides of divalent Cu, the gap in r²SCAN with a U missed measured ones by 0.4 eV on average, and was from 1.0 too narrow to 0.4 too wide.", "r²SCAN+U can choose the wrong magnetic order, or give one to a crystal that really has none.", "Where Cu is beyond divalent, the gap and the moments can be false: r²SCAN with a U gave both to LaCuO₃, whose films are paramagnetic metals (Wang et al., arXiv:2504.07369, 2025)."], "caution": "The crystal's structure or ground state is in some doubt; see the notes after the results.", "structure": {"cell": {"a": 3.908, "c": 29.677}, "sites": [["Tl", "2a", 0, 0, 0], ["Tl", "2a", 0, 0, 0.2831], ["Ra", "2a", 0, 0, 0.1262], ["Ra", "2a", 0, 0, 0.8738], ["Cu", "2a", 0, 0, 0.4468], ["Cu", "2a", 0, 0, 0.5543], ["Hg", "2a", 0, 0, 0.7102], ["O", "2a", 0, 0, 0.2163], ["O", "2a", 0, 0, 0.3518], ["O", "2a", 0, 0, 0.6404], ["O", "2a", 0, 0, 0.7808], ["O", "4b", 0, 0.5, 0.0471], ["O", "4b", 0, 0.5, 0.4496]], "relaxed_in": "r²SCAN+U (U = 3 eV on Cu)", "starting_structure": "a guess, made by putting other elements into another crystal's structure, with its cell estimated from like compounds, by learned potentials and a fit to DFT's volumes"}, "ground_state": {"method": "r²SCAN+U", "program": "dft", "energy_above_hull_meV_per_atom": 42, "magnetic_order": "antiferromagnetic"}, "notes_on_the_results": {"notes": ["The anisotropy is not settled, since the spins' response to spin–orbit coupling could not be solved in second variation. Self-consistent runs, which don't need that response, weren't made.", "The remaining notes are on the crystal's structure and ground state.", "The ground state's band edges weren't searched for again with spin–orbit coupling, so its gap with that may be too wide."]}, "run_times": {"this_calculation": ["r²SCAN single point with force-theorem magnetic anisotropy, stopped by an error (30 atoms, 30 k-points, spin-polarised): 4.2 min on 16 vCPUs (Intel Xeon).", "r²SCAN single point (30 atoms, 30 k-points, spin-polarised): 54 s on 16 vCPUs (Intel Xeon).", "pymatgen, Ewald sums of magnetic dipoles: 1 s on 4 vCPUs (Intel Xeon).", "Together these used 81 vCPU-minutes."]}}